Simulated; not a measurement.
{"series": "Crystals in P4/mbm with 2 In, 4 Ni and 4 X in the primitive cell: Hall coefficients", "what_changes": "the element X, and at times its site or the structure's type", "about": "These values are gathered from the members' own records, and the series may have further members that aren't given here. A pair of members is compared in the methods that have both. The methods disagree on it if two put it in opposite orders, each by more than any stated margin, and it's otherwise too close to tell if one is within that margin. Signs are counted likewise. A percentage is null where the mean size is within the margin. Agreement between methods doesn't show that they're right.", "quantities": [{"quantity": "the mean weak-field Hall coefficient at 295 K, for equal mean free paths, in 1e-10 m³/C", "methods_and_checks": ["Plane-wave PAW DFT, on perfect crystals at zero pressure, some of which may really be disordered, or stable only at another pressure or temperature. The main method is r²SCAN. Every method takes the main one's 0 K lattice. The transport is semiclassical, and the scattering isn't calculated: all states are assumed to have equal paths. The mean is a third of the Hall tensor's trace, and is negative for electrons. Our Hall coefficients missed their lab check, which was fixed beforehand for equal paths. In 15 nonmagnetic compounds at room temperature, two of them silicides and none an aluminide, the main method's differed from the measured ones by a median 59%, with one sign wrong, and 5 of 14 elements' signs were wrong too. For equal times the compounds' differed by 57%, with no sign wrong. With the phonons' own scattering they differed by 39%, with no sign wrong, in the 14 that gave a value. Most of the measurements are of films or were read off figures, and three doubtful ones were left out. Other studies of three of our worst misses, which we looked for only afterwards, differ from those used by up to tenfold and lie nearer to ours, so these figures may overstate our errors up to twofold."], "members": [{"member": "Sc2Ni2In (P4/mbm)", "note": "In HSE06 the program warned of a possible lower state, with a gap or unpaired spins, though true metals can get that warning too. None was searched for. In r²SCAN its ρλ differs 2.3-fold between directions, so a polycrystal's Hall coefficient can lie far from this mean.", "r²SCAN": -3.75, "PBEsol": -1.86, "LAK": -6.08, "HSE06": -13.0, "r²SCAN with spin–orbit coupling": -3.67}, {"member": "Y2Ni2In (P4/mbm)", "note": "In HSE06 the program warned of a possible lower state, with a gap or unpaired spins, though true metals can get that warning too. None was searched for. For a field along at least one axis, the Hall coefficient's sign depends on the scattering. In r²SCAN its bands' parts of the mean Hall coefficient for equal paths nearly cancel, so unequal scattering could change even its sign.", "r²SCAN": -0.634, "PBEsol": -0.645, "LAK": -0.492, "HSE06": 1.59, "r²SCAN with spin–orbit coupling": -0.499}, {"member": "Zr2Ni2In (P4/mbm)", "note": "In HSE06 the program warned of a possible lower state, with a gap or unpaired spins, though true metals can get that warning too. None was searched for. In r²SCAN its ρλ differs 3.7-fold between directions, so a polycrystal's Hall coefficient can lie far from this mean.", "r²SCAN": 3.68, "PBEsol": 3.18, "LAK": 3.96, "HSE06": 4.61, "r²SCAN with spin–orbit coupling": 3.98}, {"member": "La2Ni2In (P4/mbm)", "note": "In HSE06 the program warned of a possible lower state, with a gap or unpaired spins, though true metals can get that warning too. None was searched for. The mean Hall coefficient's sign depends on the scattering: r²SCAN's for equal paths is the opposite of that for equal times, and so may be wrong.", "r²SCAN": 1.94, "PBEsol": 1.71, "LAK": 2.18, "HSE06": 2.36, "r²SCAN with spin–orbit coupling": 1.99}, {"member": "Lu2Ni2In (P4/mbm)", "note": "In HSE06 the program warned of a possible lower state, with a gap or unpaired spins, though true metals can get that warning too. None was searched for. In r²SCAN its bands' parts of the mean Hall coefficient for equal paths nearly cancel, so unequal scattering could change even its sign.", "r²SCAN": -0.728, "PBEsol": -1.08, "LAK": -0.564, "HSE06": -0.56, "r²SCAN with spin–orbit coupling": -0.195}], "agreement": {"margin": 0.05, "all methods": {"on_each_member's_sign": {"agree": 4, "disagree": 1}, "on_each_pair's_order": {"agree": 9, "disagree": 1}}, "PBEsol against r²SCAN": {"on_each_member's_sign": {"agree": 5, "disagree": 0}, "on_each_pair's_order": {"agree": 10, "disagree": 0}, "mean_difference": 0.159, "mean_absolute_difference_as_percent_of_the_mean_size": 27.8, "mean_absolute_difference_in_changes_between_members_as_percent_of_their_mean_size": 29.2}, "LAK against r²SCAN": {"on_each_member's_sign": {"agree": 5, "disagree": 0}, "on_each_pair's_order": {"agree": 10, "disagree": 0}, "mean_difference": -0.301, "mean_absolute_difference_as_percent_of_the_mean_size": 29.4, "mean_absolute_difference_in_changes_between_members_as_percent_of_their_mean_size": 30.3}, "HSE06 against r²SCAN": {"on_each_member's_sign": {"agree": 4, "disagree": 1}, "on_each_pair's_order": {"agree": 10, "disagree": 0}, "mean_difference": -1.1, "mean_absolute_difference_as_percent_of_the_mean_size": 121.1, "mean_absolute_difference_in_changes_between_members_as_percent_of_their_mean_size": 135.3}, "r²SCAN with spin–orbit coupling against r²SCAN": {"on_each_member's_sign": {"agree": 5, "disagree": 0}, "on_each_pair's_order": {"agree": 9, "disagree": 1}, "mean_difference": 0.22, "mean_absolute_difference_as_percent_of_the_mean_size": 10.2, "mean_absolute_difference_in_changes_between_members_as_percent_of_their_mean_size": 6.8}}}, {"quantity": "the mean weak-field Hall coefficient at 295 K, for equal relaxation times, in 1e-10 m³/C", "methods_and_checks": ["Plane-wave PAW DFT, on perfect crystals at zero pressure, some of which may really be disordered, or stable only at another pressure or temperature. The main method is r²SCAN. Every method takes the main one's 0 K lattice. The transport is semiclassical, and the scattering isn't calculated: all states are assumed to have equal times. The mean is a third of the Hall tensor's trace, and is negative for electrons. Our Hall coefficients missed their lab check, which was fixed beforehand for equal paths. In 15 nonmagnetic compounds at room temperature, two of them silicides and none an aluminide, the main method's differed from the measured ones by a median 59%, with one sign wrong, and 5 of 14 elements' signs were wrong too. For equal times the compounds' differed by 57%, with no sign wrong. With the phonons' own scattering they differed by 39%, with no sign wrong, in the 14 that gave a value. Most of the measurements are of films or were read off figures, and three doubtful ones were left out. Other studies of three of our worst misses, which we looked for only afterwards, differ from those used by up to tenfold and lie nearer to ours, so these figures may overstate our errors up to twofold."], "members": [{"member": "Sc2Ni2In (P4/mbm)", "note": "In HSE06 the program warned of a possible lower state, with a gap or unpaired spins, though true metals can get that warning too. None was searched for. In r²SCAN its ρλ differs 2.3-fold between directions, so a polycrystal's Hall coefficient can lie far from this mean.", "r²SCAN": -4.65, "PBEsol": -2.61, "LAK": -6.9, "HSE06": -11.3, "r²SCAN with spin–orbit coupling": -4.98}, {"member": "Y2Ni2In (P4/mbm)", "note": "In HSE06 the program warned of a possible lower state, with a gap or unpaired spins, though true metals can get that warning too. None was searched for. For a field along at least one axis, the Hall coefficient's sign depends on the scattering. In r²SCAN its bands' parts of the mean Hall coefficient for equal paths nearly cancel, so unequal scattering could change even its sign.", "r²SCAN": -1.24, "PBEsol": -1.22, "LAK": -1.14, "HSE06": -1.22, "r²SCAN with spin–orbit coupling": -1.19}, {"member": "Zr2Ni2In (P4/mbm)", "note": "In HSE06 the program warned of a possible lower state, with a gap or unpaired spins, though true metals can get that warning too. None was searched for. In r²SCAN its ρλ differs 3.7-fold between directions, so a polycrystal's Hall coefficient can lie far from this mean.", "r²SCAN": 5.11, "PBEsol": 4.44, "LAK": 5.58, "HSE06": 5.92, "r²SCAN with spin–orbit coupling": 5.56}, {"member": "La2Ni2In (P4/mbm)", "note": "In HSE06 the program warned of a possible lower state, with a gap or unpaired spins, though true metals can get that warning too. None was searched for. The mean Hall coefficient's sign depends on the scattering: r²SCAN's for equal paths is the opposite of that for equal times, and so may be wrong.", "r²SCAN": -0.124, "PBEsol": -0.735, "LAK": 0.272, "HSE06": 0.674, "r²SCAN with spin–orbit coupling": -0.369}, {"member": "Lu2Ni2In (P4/mbm)", "note": "In HSE06 the program warned of a possible lower state, with a gap or unpaired spins, though true metals can get that warning too. None was searched for. In r²SCAN its bands' parts of the mean Hall coefficient for equal paths nearly cancel, so unequal scattering could change even its sign.", "r²SCAN": -1.7, "PBEsol": -1.58, "LAK": -2.05, "HSE06": -4.2, "r²SCAN with spin–orbit coupling": -1.18}], "agreement": {"margin": 0.05, "all methods": {"on_each_member's_sign": {"agree": 4, "disagree": 1}, "on_each_pair's_order": {"agree": 9, "disagree": 0, "too_close_to_tell": 1}}, "PBEsol against r²SCAN": {"on_each_member's_sign": {"agree": 5, "disagree": 0}, "on_each_pair's_order": {"agree": 10, "disagree": 0}, "mean_difference": 0.18, "mean_absolute_difference_as_percent_of_the_mean_size": 27.0, "mean_absolute_difference_in_changes_between_members_as_percent_of_their_mean_size": 29.2}, "LAK against r²SCAN": {"on_each_member's_sign": {"agree": 4, "disagree": 1}, "on_each_pair's_order": {"agree": 10, "disagree": 0}, "mean_difference": -0.327, "mean_absolute_difference_as_percent_of_the_mean_size": 27.8, "mean_absolute_difference_in_changes_between_members_as_percent_of_their_mean_size": 29.3}, "HSE06 against r²SCAN": {"on_each_member's_sign": {"agree": 4, "disagree": 1}, "on_each_pair's_order": {"agree": 10, "disagree": 0}, "mean_difference": -1.5, "mean_absolute_difference_as_percent_of_the_mean_size": 84.0, "mean_absolute_difference_in_changes_between_members_as_percent_of_their_mean_size": 86.4}, "r²SCAN with spin–orbit coupling against r²SCAN": {"on_each_member's_sign": {"agree": 5, "disagree": 0}, "on_each_pair's_order": {"agree": 9, "disagree": 0, "too_close_to_tell": 1}, "mean_difference": 0.089, "mean_absolute_difference_as_percent_of_the_mean_size": 12.4, "mean_absolute_difference_in_changes_between_members_as_percent_of_their_mean_size": 11.4}}}, {"quantity": "the transverse magnetoresistance at 295 K, in 10 T and for a path of 10 nm, in %", "methods_and_checks": ["Plane-wave PAW DFT, on perfect crystals at zero pressure, some of which may really be disordered, or stable only at another pressure or temperature. The main method is r²SCAN. Every method takes the main one's 0 K lattice. The transport is semiclassical, and the scattering isn't calculated: all states are assumed to have equal paths. It's a mean over three axes at right angles, and has no lab check."], "members": [{"member": "Sc2Ni2In (P4/mbm)", "note": "In HSE06 the program warned of a possible lower state, with a gap or unpaired spins, though true metals can get that warning too. None was searched for.", "r²SCAN": 2.9, "PBEsol": 2.8, "LAK": 2.8, "HSE06": 1.8, "r²SCAN with spin–orbit coupling": 3.0}, {"member": "Y2Ni2In (P4/mbm)", "note": "In HSE06 the program warned of a possible lower state, with a gap or unpaired spins, though true metals can get that warning too. None was searched for.", "r²SCAN": 3.0, "PBEsol": 3.0, "LAK": 2.9, "HSE06": 3.6, "r²SCAN with spin–orbit coupling": 3.8}, {"member": "Zr2Ni2In (P4/mbm)", "note": "In HSE06 the program warned of a possible lower state, with a gap or unpaired spins, though true metals can get that warning too. None was searched for.", "r²SCAN": 1.3, "PBEsol": 1.4, "LAK": 1.3, "HSE06": 1.2, "r²SCAN with spin–orbit coupling": 2.3}, {"member": "La2Ni2In (P4/mbm)", "note": "In HSE06 the program warned of a possible lower state, with a gap or unpaired spins, though true metals can get that warning too. None was searched for.", "r²SCAN": 3.2, "PBEsol": 3.5, "LAK": 3.2, "HSE06": 3.4, "r²SCAN with spin–orbit coupling": 4.2}, {"member": "Lu2Ni2In (P4/mbm)", "note": "In HSE06 the program warned of a possible lower state, with a gap or unpaired spins, though true metals can get that warning too. None was searched for.", "r²SCAN": 3.0, "PBEsol": 3.3, "LAK": 2.8, "HSE06": 3.1, "r²SCAN with spin–orbit coupling": 3.0}], "agreement": {"margin": 0.01, "all methods": {"on_each_member's_sign": {"agree": 5, "disagree": 0}, "on_each_pair's_order": {"agree": 7, "disagree": 2, "too_close_to_tell": 1}}, "PBEsol against r²SCAN": {"on_each_member's_sign": {"agree": 5, "disagree": 0}, "on_each_pair's_order": {"agree": 9, "disagree": 0, "too_close_to_tell": 1}, "mean_difference": 0.12, "mean_absolute_difference_as_percent_of_the_mean_size": 6.0, "mean_absolute_difference_in_changes_between_members_as_percent_of_their_mean_size": 28.2}, "LAK against r²SCAN": {"on_each_member's_sign": {"agree": 5, "disagree": 0}, "on_each_pair's_order": {"agree": 8, "disagree": 0, "too_close_to_tell": 2}, "mean_difference": -0.08, "mean_absolute_difference_as_percent_of_the_mean_size": 3.0, "mean_absolute_difference_in_changes_between_members_as_percent_of_their_mean_size": 12.8}, "HSE06 against r²SCAN": {"on_each_member's_sign": {"agree": 5, "disagree": 0}, "on_each_pair's_order": {"agree": 8, "disagree": 1, "too_close_to_tell": 1}, "mean_difference": -0.06, "mean_absolute_difference_as_percent_of_the_mean_size": 15.7, "mean_absolute_difference_in_changes_between_members_as_percent_of_their_mean_size": 94.9}, "r²SCAN with spin–orbit coupling against r²SCAN": {"on_each_member's_sign": {"agree": 5, "disagree": 0}, "on_each_pair's_order": {"agree": 8, "disagree": 0, "too_close_to_tell": 2}, "mean_difference": 0.58, "mean_absolute_difference_as_percent_of_the_mean_size": 21.6, "mean_absolute_difference_in_changes_between_members_as_percent_of_their_mean_size": 74.4}}}]}